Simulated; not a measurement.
{"property": "how strain changes a hop's barrier", "host": "bixbyite Y2O3", "formula": "Y2O3", "defect": "Hf on a site of Y paired with a vacancy of Y", "symbol": "Hf_Y–v_Y", "method": "Plane-wave PAW DFT, in a supercell of 160 sites with one k-point away from Γ, Gaussian smearing of 0.01 eV and no symmetry, at 0 K and without vibrations, dispersion or spin–orbit coupling. The starts are the lowest form and the highest saddle of the lowest path for long-range travel that a search with elastic bands had found in r²SCAN, without strain and with an older build. That path keeps the vacancy within 5.2 Å of the guest. r²SCAN relaxed the atoms to 0.005 eV/Å without strain, and to 0.01 at each strain of the series. The saddle, to twice those forces, came from a minimum-mode search that tested its curvature and order once but not its ends, and was mostly followed by relaxations across that mode and our own Newton steps along it. HSE06 and PBEsol each moved the atoms again, without strain. Each method has its own lattice and elastic constants, and its cutoff's middle is 570 eV in r²SCAN, 510 eV in HSE06 and 510 eV in PBEsol. Each relaxed cell was searched for lower electronic states. A strained one starts from the unstrained structure and magnetic order, so another form may come lower under strain. Dipoles come from the stress less the perfect supercell's, averaged over the defect's own symmetry. Charged formation energies have Kumagai and Oba's correction, with r²SCAN's static permittivity and its slope in the strain. Their dipoles take the band edge's own slope, in place of the program's estimated offset. A barrier is a plain difference of energies.", "known_error": "This kind missed its check against measurements. The main methods missed five measured migration volumes, all small, by 93% of their mean size on average. Only one was in a host with a gap, germanium, where r²SCAN has the right sign but over twice the size. No saddle's anisotropy was checked. A migration volume can depend on the supercell's size, mostly in oxides and Ge. In r²SCAN a larger supercell changed 13 of 77 migration volumes by over 10% and 0.5 Å³, with a median of 19% among those. Ten of them were among the 32 in oxides, and two among the five in Ge.", "definitions": "Strain and stress are positive in tension. The conventional cell's a lies along x and its b in the plane of x and y, and tensors are listed as xx, yy, zz, yz, xz and xy. The elastic dipole is minus the formation energy's slope in the strain, with the atoms' chemical potentials fixed. The relaxation volume is that energy's slope in the pressure, where 1 Å³ is 6.24 meV/GPa. It's the crystal's change of volume at a fixed number of sites. An atom's listed neighbours are only its nearest, and may leave out bonds that are over about a tenth longer. So these volumes and the series leave out the new site that a vacancy's atom may take elsewhere, which its formation volume and enthalpy would include. A charged defect's values depend on where its electrons go, and have the Fermi level tied to the valence band's top unless they name the conduction band. Where a strain splits either edge, dipoles and slopes take its mean. The barrier is the saddle's energy over the lowest form's, which needn't lie beside it, and leaves out the defect's formation. The migration dipole is the saddle's less the mean over the lowest form's orientations, and a positive migration volume means that pressure raises the barrier. Under biaxial strain the crystal is a film on the named plane with a free face, and under uniaxial stress a bar along the named direction with free sides, both by linear elasticity. Slopes are for the printed orientation under each equivalent plane or direction. The series takes at each sign the one that lowers the energy most, as if the defect could turn, and does so for the form and the saddle separately, so it gives the easiest copy of this hop, which needn't be enough for long-range travel. The barrier's slopes hold only while a strain splits the lowest form's orientations by less than kT.", "notes": ["Another saddle on the path lay within 0.15 eV of this one, and could become the highest under strain.", "This charge needn't be the stable one at a given Fermi level.", "The series changes the barrier by more than the margin at which the search met another form. No such rival was strained, so at the larger strains this needn't be the barrier to travel."], "host_crystal": {"space_group": "Ia-3", "a_b_c_Å": {"r²SCAN": [10.609, 10.609, 10.609], "HSE06": [10.587, 10.587, 10.587], "PBEsol": [10.544, 10.544, 10.544]}, "volume_per_atom_Å3": {"r²SCAN": 14.93, "HSE06": 14.83, "PBEsol": 14.65}, "bulk_modulus_GPa": {"r²SCAN": 149, "HSE06": 149, "PBEsol": 149}, "elastic_constants_in_r²SCAN_GPa": {"C11": 223, "C12": 112, "C44": 75}, "band_gap_eV": {"r²SCAN": 4.67, "HSE06": 5.69, "PBEsol": 4.12}, "gap_under_pressure_meV_per_GPa": {"r²SCAN": 27.2, "HSE06": 28.9, "PBEsol": 25.6}}, "lowest_form": {"charge": -2, "net_spin_μB": 0, "structure_in_r²SCAN": {"point_group_within_0.1_Å": "1", "in_words": "One Hf has 6 O at 1.98 to 2.27 Å, and lies on a site of Y, which in the perfect crystal has 6 neighbours at a mean 2.28 Å. A site of Y, which in the perfect crystal has 6 neighbours at a mean 2.28 Å, is empty, with 6 O at 2.54 to 2.71 Å from its middle. The host's other largest moves are O by 0.48 Å, O by 0.36 Å, O by 0.36 Å and O by 0.33 Å.", "nearest_atoms_Å": ["Hf 1.32 0.01 -1.15", "O 0.05 -1.44 -0.70", "O 0.28 1.49 -0.13", "O 0.28 0.90 -2.76", "O 2.47 -0.95 -2.70", "O 2.95 1.29 -0.42", "O 2.60 -1.40 0.09", "O -3.02 1.23 -0.36", "O 0.39 -1.26 2.67", "O -2.59 1.52 2.88", "O -2.86 -1.74 2.42"]}, "Bader_charges_and_volumes_in_r²SCAN": "Hf +2.66 e and 10.8 Å³; the perfect host's O -1.47 e and 16.2 Å³; the perfect host's Y +2.21 e and 12.9 Å³", "elastic_dipole_eV": {"r²SCAN": [3.2, 0.3, 2.1, 3.5, 2.0, 4.7], "HSE06": [4.0, 1.1, 3.0, 3.4, 2.0, 4.6], "PBEsol": [3.4, 0.7, 2.3, 3.3, 2.0, 4.4]}, "relaxation_volume_Å3": {"r²SCAN": 2.0, "HSE06": 2.9, "PBEsol": 2.3}, "relaxation_volume_with_the_Fermi_level_at_the_conduction_band_Å3": {"r²SCAN": -6.7, "HSE06": -6.4, "PBEsol": -5.9}}, "saddle": {"charge": -2, "net_spin_μB": 0, "structure_in_r²SCAN": {"point_group_within_0.1_Å": "1", "in_words": "One Hf lies between the sites, with 4 O at 1.90 to 2.07 Å. A site of Y, which in the perfect crystal has 6 neighbours at a mean 2.28 Å, is empty, with 1 O at 2.07 Å and 5 O at 2.48 to 2.64 Å from its middle. A site of Y, which in the perfect crystal has 6 neighbours at a mean 2.28 Å, is empty, with 1 O at 2.07 Å and 5 O at 2.27 to 2.61 Å from its middle. The host's other largest moves are O by 0.69 Å, O by 0.51 Å, O by 0.38 Å and O by 0.34 Å.", "nearest_atoms_Å": ["Hf -0.34 0.38 0.13", "O 1.46 -0.22 0.14", "O -0.96 -0.29 1.92", "O -1.25 2.15 -0.30", "O -1.04 -0.05 -1.78", "O 1.69 2.59 -0.10", "O 1.68 2.26 3.08", "O -1.52 -2.90 0.10", "O 1.71 -3.38 -0.13", "O -1.52 2.72 2.67", "O -1.08 -3.23 -3.08", "O 1.93 -0.41 -2.88"]}, "Bader_charges_and_volumes_in_r²SCAN": "Hf +2.57 e and 12.8 Å³", "elastic_dipole_eV": {"r²SCAN": [14.8, 11.9, -2.1, 2.1, -3.8, -3.9], "HSE06": [16.2, 13.5, -0.8, 2.0, -3.9, -3.5], "PBEsol": [14.4, 11.2, -1.8, 1.8, -3.6, -3.9]}, "relaxation_volume_Å3": {"r²SCAN": 8.8, "HSE06": 10.4, "PBEsol": 8.6}, "relaxation_volume_with_the_Fermi_level_at_the_conduction_band_Å3": {"r²SCAN": 0.1, "HSE06": 1.1, "PBEsol": 0.4}}, "hop": {"largest_moves_between_its_ends": "Hf by (0.8, 1.6, 1.3) Å", "barrier_eV": {"r²SCAN": 3.51, "HSE06": 3.53, "PBEsol": 3.4}, "migration_dipole_eV": {"r²SCAN": [12.9, 10.0, -4.0, 2.1, -3.8, -3.9], "HSE06": [13.6, 10.8, -3.4, 2.0, -3.9, -3.5], "PBEsol": [12.3, 9.1, -3.9, 1.8, -3.6, -3.9]}, "migration_volume_Å3": {"r²SCAN": 6.8, "HSE06": 7.5, "PBEsol": 6.3}, "slopes_of_the_barrier": {"meV_per_%_of_biaxial_strain": {"(0 0 1)": {"r²SCAN": -269, "HSE06": -277, "PBEsol": -253}, "(0 1 0)": {"r²SCAN": 12, "HSE06": 4, "PBEsol": 9}, "(1 0 0)": {"r²SCAN": 69, "HSE06": 59, "PBEsol": 73}}, "meV_per_%_of_strain_under_uniaxial_stress": {"[1 1 0]": {"r²SCAN": -62, "HSE06": -70, "PBEsol": -55}, "[1 -1 0]": {"r²SCAN": -155, "HSE06": -153, "PBEsol": -148}, "[1 0 -1]": {"r²SCAN": -41, "HSE06": -45, "PBEsol": -40}, "[1 0 1]": {"r²SCAN": 50, "HSE06": 48, "PBEsol": 47}, "[0 1 -1]": {"r²SCAN": 52, "HSE06": 48, "PBEsol": 51}, "[0 1 1]": {"r²SCAN": 3, "HSE06": 0, "PBEsol": 8}}}, "classical_rates_with_an_assumed_prefactor_of_1e13_per_s": {"at_400_°C": {"log10_of_hops_per_s": {"r²SCAN": -13.3, "HSE06": -13.4, "PBEsol": -12.5}, "factor_at_1_GPa_of_pressure": {"r²SCAN": 0.48, "HSE06": 0.45, "PBEsol": 0.51}, "range_of_the_methods_in_decades": 0.9}}}, "agreement_of_the_methods": "Each of the defect's volumes and slopes has 3 methods. Of the 13 that aren't close to zero, they agree on every sign, and their range is a median 16% of the largest size.", "series_in_r²SCAN": {"hydrostatic_pressure": {"volume_change_%": [-1.5, 0.0, 1.5], "pressure_GPa": [2.31, 0.0, -2.16], "lowest_form": {"mean_distance_from_Hf_to_its_5_nearest_O_Å": [2.096, 2.103, 2.111], "mean_distance_from_an_empty_site_of_Y_to_its_neighbours_Å": [2.587, 2.618, 2.648]}, "saddle": {"mean_distance_from_Hf_to_its_4_nearest_O_Å": [2.004, 2.003, 2.003], "mean_distance_from_an_empty_site_of_Y_to_its_neighbours_Å": [2.405, 2.431, 2.456]}, "barrier_eV": [3.593, 3.507, 3.404]}, "biaxial_strain_on_(0 0 1)_unless_another_is_named": {"strain_%": [-2.0, -1.0, 0.0, 1.0, 2.0], "stress_GPa": [-4.7, -2.29, 0.0, 2.16, 4.2], "volume_change_per_unit_strain": 0.99, "lowest_form": {"plane": ["(1 0 0)", "(1 0 0)", null, "(0 1 0)", "(0 1 0)"], "mean_distance_from_Hf_to_its_5_nearest_O_Å": [2.089, 2.096, 2.103, 2.107, 2.11], "mean_distance_from_an_empty_site_of_Y_to_its_neighbours_Å": [2.582, 2.6, 2.618, 2.641, 2.664]}, "saddle": {"plane": ["(1 0 0)", "(1 0 0)", null, "(0 0 1)", "(0 0 1)"], "mean_distance_from_Hf_to_its_4_nearest_O_Å": [2.006, 2.004, 2.003, 1.999, 1.997], "mean_distance_from_an_empty_site_of_Y_to_its_neighbours_Å": [2.393, 2.412, 2.431, 2.453, 2.474]}, "barrier_eV": [3.383, 3.455, 3.507, 3.258, 2.995]}, "uniaxial_stress_along_[1 1 0]_unless_another_is_named": {"strain_%": [-1.0, 0.0, 1.0], "stress_GPa": [-1.81, 0.0, 1.76], "volume_change_per_unit_strain": 0.4, "lowest_form": {"direction": ["[1 -1 0]", null, "[1 1 0]"], "mean_distance_from_Hf_to_its_5_nearest_O_Å": [2.103, 2.103, 2.107], "mean_distance_from_an_empty_site_of_Y_to_its_neighbours_Å": [2.612, 2.618, 2.627]}, "saddle": {"direction": ["[0 1 -1]", null, "[1 -1 0]"], "mean_distance_from_Hf_to_its_4_nearest_O_Å": [2.0, 2.003, 2.006], "mean_distance_from_an_empty_site_of_Y_to_its_neighbours_Å": [2.428, 2.431, 2.437]}, "barrier_eV": [3.509, 3.507, 3.409]}}, "run_times": ["r²SCAN relaxation and search for lower states of the perfect supercell, in the DFT code (160 atoms): 117 s on 16 vCPUs (AMD EPYC).", "r²SCAN relaxation and search for lower states, in the DFT code (159 atoms): 225 s on 16 vCPUs (Intel Xeon 6975P-C).", "r²SCAN relaxations and searches for lower states under strain of the perfect supercell, in the DFT code, 7 runs (160 atoms): 215 to 550 s each on 16 vCPUs (AMD EPYC).", "r²SCAN relaxations and searches for lower states under strain, in the DFT code (159 atoms): 2,023 s on 16 vCPUs (AMD EPYC 9755).", "r²SCAN saddle search and search for lower states, in the DFT code (159 atoms): 824 s on 16 vCPUs (AMD EPYC 9755).", "r²SCAN saddle searches and searches for lower states under strain, in the DFT code (159 atoms): 1,876 s on 16 vCPUs (Intel Xeon 6975P-C).", "HSE06 relaxation and search for lower states of the perfect supercell, in the DFT code (160 atoms): 39 s on one H200.", "HSE06 relaxation and search for lower states, in the DFT code (159 atoms): 40 s on one H100.", "HSE06 saddle search and search for lower states, in the DFT code (159 atoms): 45 s on one H100.", "PBEsol relaxation and search for lower states of the perfect supercell, in the DFT code (160 atoms): 136 s on 8 vCPUs (AMD EPYC).", "PBEsol relaxation and search for lower states, in the DFT code (159 atoms): 205 s on 8 vCPUs (AMD EPYC 9755).", "PBEsol saddle search and search for lower states, in the DFT code (159 atoms): 224 s on 8 vCPUs (AMD EPYC 9755)."]}